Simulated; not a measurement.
{"material": "amorphous Hf₀.₆Ga₀.₄O₁.₈ on GaN", "family": "amorphous insulators on GaN and silicon carbide", "design": {"channel": "GaN", "host": "Hf", "guest": "Ga", "share": 0.4, "nitrogen": 0}, "what": "one periodic stack of amorphous Hf₀.₆Ga₀.₄O₁.₈ and GaN(0001), with two interfaces", "formula": "Ga136Hf24H18N120O81", "method": "Quenched from the melt with the learned potential PET-MAD, and partly relaxed in r²SCAN with the channel's inner planes held. The barriers use this stack's line-up, HSE06 edges for the channel, and dielectric-dependent PBE0 edges for the vibrating glass. The channel is two mirrored halves, whose backs are capped with hydrogen and face each other across a gap.", "check_against_measurements": {"summary": "Barriers for holes were compared with 18 photoemission values from three groups, mostly of simple oxides on GaN. A change of insulator within one group's values was 0.63 eV off, against 1.03 eV for predicting no change, but among the metal oxides alone it was hardly better than predicting no change. Barriers for electrons failed the same check (1.6 eV off, no better than no change), and oxynitrides, the interface's own dipole and the other properties are unchecked.", "properties": {"barrier for holes": {"bar": "missed, with an error in a change of 0.63 eV, where 0.5 was allowed and predicting no change gives 1.03", "least_change_taken_as_resolved": "0.65 eV"}}, "failed": {"barrier for electrons": "an error in a change of 1.63 eV, against a bar of 0.50 and 1.60 for predicting no change"}}, "caveats": ["The hybrid's gaps of these glasses can miss those of real films by about 2 eV either way. Silica's is 9.9 eV against a measured 8.9 (Afanas'ev and Stesmans, 2000), and MgO's barriers on GaN are 2.3 eV for holes and 0.1 for electrons, against a measured 1.2 and 2.8 (Supardan and colleagues, 2019)."], "caution": "Some of these results are doubtful; see the notes after them.", "against_photoemission": "This very pair wasn't compared. In the check's HfO₂ on GaN, the barrier for holes is 0.31 eV above the median of 2 series of measurements (whose values span 1.3 eV). This design may miss by another amount.", "quench_ps": 13.8, "barriers_ev": {"electrons": 1.386, "holes": 1.234}, "r2scan_gap_at_one_k_point_ev": 2.114, "largest_force_left_ev_angstrom": 0.114, "structure_from_learned_potential": {"lattice_angstrom": [[9.567, 5.524, 0.0], [-9.567, 5.524, 0.0], [0.0, 0.0, 45.518]], "sites_fractional": [["Ga", 0.997, 0.5005, 0.6166], ["Ga", 0.1618, 0.8311, 0.6144], ["Ga", 0.9949, 0.9942, 0.6171], ["Ga", 0.1634, 0.3334, 0.6174], ["Ga", 0.331, 0.665, 0.6182], ["Ga", 0.3327, 0.1699, 0.6164], ["Ga", 0.4934, 0.4985, 0.6192], ["Ga", 0.6646, 0.8381, 0.619], ["Ga", 0.4975, 0.9976, 0.6137], ["Ga", 0.6617, 0.3328, 0.6139], ["Ga", 0.8283, 0.662, 0.6167], ["Ga", 0.8354, 0.1691, 0.6147], ["N", 0.1652, 0.666, 0.6027], ["N", 0.3297, 0.0005, 0.6019], ["N", 0.1616, 0.1634, 0.6038], ["N", 0.3305, 0.4983, 0.6026], ["N", 0.4968, 0.8304, 0.6024], ["N", 0.4966, 0.3357, 0.6019], ["N", 0.6623, 0.667, 0.6049], ["N", 0.8333, 0.0006, 0.6024], ["N", 0.6657, 0.1665, 0.6015], ["N", 0.8298, 0.4988, 0.6016], ["N", 0.9935, 0.8291, 0.602], ["N", 0.0001, 0.336, 0.6017], ["Ga", 0.1671, 0.6661, 0.5597], ["Ga", 0.3328, 0.0005, 0.5591], ["Ga", 0.1657, 0.1664, 0.5601], ["Ga", 0.3332, 0.4998, 0.5601], ["Ga", 0.4996, 0.8319, 0.5597], ["Ga", 0.4991, 0.3343, 0.5593], ["Ga", 0.6654, 0.6665, 0.5608], ["Ga", 0.8332, 0.9995, 0.5596], ["Ga", 0.667, 0.1668, 0.5588], ["Ga", 0.8336, 0.5004, 0.5591], ["Ga", 0.9988, 0.8328, 0.5592], ["Ga", 0.0007, 0.3341, 0.5593], ["N", 0.0, 0.5, 0.5453], ["N", 0.1667, 0.8333, 0.5453], ["N", 0.0, 0.0, 0.5453], ["N", 0.1667, 0.3333, 0.5453], ["N", 0.3333, 0.6667, 0.5453], ["N", 0.3333, 0.1667, 0.5453], ["N", 0.5, 0.5, 0.5453], ["N", 0.6667, 0.8333, 0.5453], ["N", 0.5, 0.0, 0.5453], ["N", 0.6667, 0.3333, 0.5453], ["N", 0.8333, 0.6667, 0.5453], ["N", 0.8333, 0.1667, 0.5453], ["Ga", 0.0, 0.5, 0.5023], ["Ga", 0.1667, 0.8333, 0.5023], ["Ga", 0.0, 0.0, 0.5023], ["Ga", 0.1667, 0.3333, 0.5023], ["Ga", 0.3333, 0.6667, 0.5023], ["Ga", 0.3333, 0.1667, 0.5023], ["Ga", 0.5, 0.5, 0.5023], ["Ga", 0.6667, 0.8333, 0.5023], ["Ga", 0.5, 0.0, 0.5023], ["Ga", 0.6667, 0.3333, 0.5023], ["Ga", 0.8333, 0.6667, 0.5023], ["Ga", 0.8333, 0.1667, 0.5023], ["N", 0.1667, 0.6667, 0.4882], ["N", 0.3333, 1.0, 0.4882], ["N", 0.1667, 0.1667, 0.4882], ["N", 0.3333, 0.5, 0.4882], ["N", 0.5, 0.8333, 0.4882], ["N", 0.5, 0.3333, 0.4882], ["N", 0.6667, 0.6667, 0.4882], ["N", 0.8333, 1.0, 0.4882], ["N", 0.6667, 0.1667, 0.4882], ["N", 0.8333, 0.5, 0.4882], ["N", 0.0, 0.8333, 0.4882], ["N", 1.0, 0.3333, 0.4882], ["Ga", 0.1667, 0.6667, 0.4452], ["Ga", 0.3333, 1.0, 0.4452], ["Ga", 0.1667, 0.1667, 0.4452], ["Ga", 0.3333, 0.5, 0.4452], ["Ga", 0.5, 0.8333, 0.4452], ["Ga", 0.5, 0.3333, 0.4452], ["Ga", 0.6667, 0.6667, 0.4452], ["Ga", 0.8333, 1.0, 0.4452], ["Ga", 0.6667, 0.1667, 0.4452], ["Ga", 0.8333, 0.5, 0.4452], ["Ga", 0.0, 0.8333, 0.4452], ["Ga", 1.0, 0.3333, 0.4452], ["N", 0.0, 0.5, 0.4312], ["N", 0.1667, 0.8333, 0.4312], ["N", 0.0, 0.0, 0.4312], ["N", 0.1667, 0.3333, 0.4312], ["N", 0.3333, 0.6667, 0.4312], ["N", 0.3333, 0.1667, 0.4312], ["N", 0.5, 0.5, 0.4312], ["N", 0.6667, 0.8333, 0.4312], ["N", 0.5, 0.0, 0.4312], ["N", 0.6667, 0.3333, 0.4312], ["N", 0.8333, 0.6667, 0.4312], ["N", 0.8333, 0.1667, 0.4312], ["Ga", 0.0, 0.5, 0.3882], ["Ga", 0.1667, 0.8333, 0.3882], ["Ga", 0.0, 0.0, 0.3882], ["Ga", 0.1667, 0.3333, 0.3882], ["Ga", 0.3333, 0.6667, 0.3882], ["Ga", 0.3333, 0.1667, 0.3882], ["Ga", 0.5, 0.5, 0.3882], ["Ga", 0.6667, 0.8333, 0.3882], ["Ga", 0.5, 0.0, 0.3882], ["Ga", 0.6667, 0.3333, 0.3882], ["Ga", 0.8333, 0.6667, 0.3882], ["Ga", 0.8333, 0.1667, 0.3882], ["N", 0.1667, 0.6667, 0.3741], ["N", 0.3333, 1.0, 0.3741], ["N", 0.1667, 0.1667, 0.3741], ["N", 0.3333, 0.5, 0.3741], ["N", 0.5, 0.8333, 0.3741], ["N", 0.5, 0.3333, 0.3741], ["N", 0.6667, 0.6667, 0.3741], ["N", 0.8333, 1.0, 0.3741], ["N", 0.6667, 0.1667, 0.3741], ["N", 0.8333, 0.5, 0.3741], ["N", 0.0, 0.8333, 0.3741], ["N", 1.0, 0.3333, 0.3741], ["H", 0.3333, 1.0, 0.3517], ["H", 0.1667, 0.1667, 0.3517], ["H", 0.3333, 0.5, 0.3517], ["H", 0.5, 0.8333, 0.3517], ["H", 0.6667, 0.6667, 0.3517], ["H", 0.6667, 0.1667, 0.3517], ["H", 0.8333, 0.5, 0.3517], ["H", 0.0, 0.8333, 0.3517], ["H", 1.0, 0.3333, 0.3517], ["Ga", 0.9984, 0.5015, 0.9998], ["Ga", 0.1701, 0.8346, 0.0035], ["Ga", 0.0025, 0.0043, 0.0004], ["Ga", 0.1673, 0.3361, 0.0029], ["Ga", 0.3324, 0.6719, 0.0008], ["Ga", 0.3367, 0.1712, 0.9993], ["Ga", 0.499, 0.5035, 0.9985], ["Ga", 0.6635, 0.8309, 0.9974], ["Ga", 0.5036, 0.003, 0.0022], ["Ga", 0.6673, 0.3424, 0.9996], ["Ga", 0.8397, 0.6734, 0.0008], ["Ga", 0.831, 0.1651, 0.9987], ["N", 0.1646, 0.6651, 0.0154], ["N", 0.337, 0.0046, 0.0148], ["N", 0.1678, 0.1684, 0.0143], ["N", 0.3346, 0.5053, 0.0139], ["N", 0.5012, 0.8336, 0.0146], ["N", 0.5006, 0.3393, 0.0143], ["N", 0.6685, 0.6681, 0.0127], ["N", 0.8316, 0.9983, 0.0127], ["N", 0.6701, 0.1744, 0.0129], ["N", 0.8353, 0.5046, 0.0143], ["N", 0.0043, 0.8409, 0.0148], ["N", 0.9953, 0.3321, 0.014], ["Ga", 0.1663, 0.6656, 0.0577], ["Ga", 0.3343, 0.0015, 0.0575], ["Ga", 0.1671, 0.1663, 0.0572], ["Ga", 0.3345, 0.5012, 0.0571], ["Ga", 0.5005, 0.8328, 0.0572], ["Ga", 0.5002, 0.3344, 0.0568], ["Ga", 0.6665, 0.6668, 0.0563], ["Ga", 0.8327, 0.9994, 0.0564], ["Ga", 0.668, 0.1686, 0.0567], ["Ga", 0.8337, 0.5004, 0.057], ["Ga", 0.0002, 0.8344, 0.0576], ["Ga", 0.9985, 0.333, 0.057], ["N", 0.0, 0.5, 0.0711], ["N", 0.1667, 0.8333, 0.0711], ["N", 0.0, 0.0, 0.0711], ["N", 0.1667, 0.3333, 0.0711], ["N", 0.3333, 0.6667, 0.0711], ["N", 0.3333, 0.1667, 0.0711], ["N", 0.5, 0.5, 0.0711], ["N", 0.6667, 0.8333, 0.0711], ["N", 0.5, 0.0, 0.0711], ["N", 0.6667, 0.3333, 0.0711], ["N", 0.8333, 0.6667, 0.0711], ["N", 0.8333, 0.1667, 0.0711], ["Ga", 0.0, 0.5, 0.1141], ["Ga", 0.1667, 0.8333, 0.1141], ["Ga", 0.0, 0.0, 0.1141], ["Ga", 0.1667, 0.3333, 0.1141], ["Ga", 0.3333, 0.6667, 0.1141], ["Ga", 0.3333, 0.1667, 0.1141], ["Ga", 0.5, 0.5, 0.1141], ["Ga", 0.6667, 0.8333, 0.1141], ["Ga", 0.5, 0.0, 0.1141], ["Ga", 0.6667, 0.3333, 0.1141], ["Ga", 0.8333, 0.6667, 0.1141], ["Ga", 0.8333, 0.1667, 0.1141], ["N", 0.1667, 0.6667, 0.1282], ["N", 0.3333, 1.0, 0.1282], ["N", 0.1667, 0.1667, 0.1282], ["N", 0.3333, 0.5, 0.1282], ["N", 0.5, 0.8333, 0.1282], ["N", 0.5, 0.3333, 0.1282], ["N", 0.6667, 0.6667, 0.1282], ["N", 0.8333, 1.0, 0.1282], ["N", 0.6667, 0.1667, 0.1282], ["N", 0.8333, 0.5, 0.1282], ["N", 0.0, 0.8333, 0.1282], ["N", 1.0, 0.3333, 0.1282], ["Ga", 0.1667, 0.6667, 0.1712], ["Ga", 0.3333, 1.0, 0.1712], ["Ga", 0.1667, 0.1667, 0.1712], ["Ga", 0.3333, 0.5, 0.1712], ["Ga", 0.5, 0.8333, 0.1712], ["Ga", 0.5, 0.3333, 0.1712], ["Ga", 0.6667, 0.6667, 0.1712], ["Ga", 0.8333, 1.0, 0.1712], ["Ga", 0.6667, 0.1667, 0.1712], ["Ga", 0.8333, 0.5, 0.1712], ["Ga", 0.0, 0.8333, 0.1712], ["Ga", 1.0, 0.3333, 0.1712], ["N", 0.0, 0.5, 0.1852], ["N", 0.1667, 0.8333, 0.1852], ["N", 0.0, 0.0, 0.1852], ["N", 0.1667, 0.3333, 0.1852], ["N", 0.3333, 0.6667, 0.1852], ["N", 0.3333, 0.1667, 0.1852], ["N", 0.5, 0.5, 0.1852], ["N", 0.6667, 0.8333, 0.1852], ["N", 0.5, 0.0, 0.1852], ["N", 0.6667, 0.3333, 0.1852], ["N", 0.8333, 0.6667, 0.1852], ["N", 0.8333, 0.1667, 0.1852], ["Ga", 0.0, 0.5, 0.2282], ["Ga", 0.1667, 0.8333, 0.2282], ["Ga", 0.0, 0.0, 0.2282], ["Ga", 0.1667, 0.3333, 0.2282], ["Ga", 0.3333, 0.6667, 0.2282], ["Ga", 0.3333, 0.1667, 0.2282], ["Ga", 0.5, 0.5, 0.2282], ["Ga", 0.6667, 0.8333, 0.2282], ["Ga", 0.5, 0.0, 0.2282], ["Ga", 0.6667, 0.3333, 0.2282], ["Ga", 0.8333, 0.6667, 0.2282], ["Ga", 0.8333, 0.1667, 0.2282], ["N", 0.1667, 0.6667, 0.2423], ["N", 0.3333, 1.0, 0.2423], ["N", 0.1667, 0.1667, 0.2423], ["N", 0.3333, 0.5, 0.2423], ["N", 0.5, 0.8333, 0.2423], ["N", 0.5, 0.3333, 0.2423], ["N", 0.6667, 0.6667, 0.2423], ["N", 0.8333, 1.0, 0.2423], ["N", 0.6667, 0.1667, 0.2423], ["N", 0.8333, 0.5, 0.2423], ["N", 0.0, 0.8333, 0.2423], ["N", 1.0, 0.3333, 0.2423], ["H", 0.3333, 1.0, 0.2647], ["H", 0.1667, 0.1667, 0.2647], ["H", 0.3333, 0.5, 0.2647], ["H", 0.5, 0.8333, 0.2647], ["H", 0.6667, 0.6667, 0.2647], ["H", 0.6667, 0.1667, 0.2647], ["H", 0.8333, 0.5, 0.2647], ["H", 0.0, 0.8333, 0.2647], ["H", 1.0, 0.3333, 0.2647], ["O", 0.8428, 0.6498, 0.6582], ["O", 0.7986, 0.5846, 0.7647], ["O", 0.7985, 0.1355, 0.8913], ["O", 0.4968, 0.1628, 0.7013], ["O", 0.8301, 0.1294, 0.9568], ["O", 0.8839, 0.844, 0.8549], ["Ga", 0.8232, 0.9562, 0.6799], ["O", 0.8033, 0.3664, 0.9102], ["O", 0.5599, 0.6742, 0.8755], ["O", 0.0203, 0.0184, 0.9563], ["Ga", 0.2104, 0.3367, 0.8888], ["O", 0.6714, 0.5621, 0.9169], ["Hf", 0.7745, 0.4055, 0.8282], ["O", 0.521, 0.9889, 0.9622], ["O", 0.9251, 0.4609, 0.7976], ["Ga", 0.7368, 0.1127, 0.8527], ["Ga", 0.9893, 0.3514, 0.6783], ["O", 0.4967, 0.0187, 0.6541], ["Ga", 0.0085, 0.1748, 0.9443], ["Hf", 0.1754, 0.8668, 0.7361], ["Hf", 0.9573, 0.3759, 0.8812], ["O", 0.1238, 0.43, 0.7066], ["O", 0.4568, 0.5597, 0.8228], ["O", 0.0532, 0.1765, 0.8106], ["O", 0.3903, 0.1035, 0.844], ["O", 0.823, 0.3442, 0.6989], ["O", 0.1476, 0.3395, 0.6577], ["O", 0.6642, 0.0647, 0.7131], ["O", 0.1364, 0.184, 0.746], ["Hf", 0.8231, 0.0726, 0.7404], ["O", 0.9974, 0.501, 0.9589], ["O", 0.2471, 0.9517, 0.9164], ["O", 0.7747, 0.8707, 0.7175], ["O", 0.9055, 0.2409, 0.7642], ["O", 0.6009, 0.2497, 0.7606], ["O", 0.361, 0.0177, 0.756], ["Hf", 0.6749, 0.9891, 0.926], ["Ga", 0.9852, 0.6432, 0.7825], ["Ga", 0.6282, 0.2324, 0.897], ["O", 0.9732, 0.4918, 0.6567], ["O", 0.353, 0.1865, 0.9599], ["O", 0.8917, 0.2795, 0.8376], ["Ga", 0.2584, 0.6157, 0.7539], ["O", 0.5334, 0.048, 0.9083], ["Hf", 0.2777, 0.883, 0.8288], ["O", 0.3069, 0.6771, 0.9595], ["O", 0.3298, 0.6486, 0.6578], ["O", 0.8394, 0.1891, 0.6554], ["Hf", 0.5562, 0.8669, 0.7963], ["Hf", 0.6099, 0.5567, 0.8011], ["O", 0.3636, 0.57, 0.7291], ["Ga", 0.1385, 0.1589, 0.7053], ["Hf", 0.4347, 0.1574, 0.7955], ["Hf", 0.3661, 0.8771, 0.9359], ["O", 0.4637, 0.4725, 0.6598], ["O", 0.9687, 0.7682, 0.7147], ["Ga", 0.9915, 0.8089, 0.6753], ["O", 0.6386, 0.9971, 0.7641], ["Ga", 0.7264, 0.8362, 0.8662], ["O", 0.099, 0.55, 0.9025], ["O", 0.4819, 0.2669, 0.9044], ["Ga", 0.8074, 0.4814, 0.6769], ["Hf", 0.8259, 0.541, 0.9311], ["O", 0.074, 0.7276, 0.8186], ["Ga", 0.4922, 0.3432, 0.9427], ["Hf", 0.313, 0.0914, 0.8827], ["Hf", 0.1057, 0.0731, 0.7843], ["Hf", 0.0563, 0.8665, 0.9372], ["Hf", 0.3292, 0.9976, 0.6775], ["O", 0.4766, 0.8028, 0.916], ["O", 0.9616, 0.721, 0.9059], ["O", 0.1554, 0.8503, 0.655], ["O", 0.1471, 0.3351, 0.9626], ["O", 0.669, 0.3886, 0.9599], ["O", 0.898, 0.98, 0.7673], ["O", 0.126, 0.6741, 0.7546], ["O", 0.671, 0.8817, 0.6576], ["O", 0.645, 0.8134, 0.9573], ["O", 0.3248, 0.3231, 0.7066], ["Ga", 0.4843, 0.3343, 0.6808], ["O", 0.4818, 0.5006, 0.9573], ["O", 0.3174, 0.2464, 0.784], ["O", 0.3526, 0.7567, 0.8442], ["O", 0.6506, 0.3341, 0.6552], ["O", 0.6779, 0.9376, 0.8391], ["O", 0.3011, 0.856, 0.7077], ["O", 0.9669, 0.9513, 0.6585], ["O", 0.1933, 0.1699, 0.8868], ["O", 0.5253, 0.4677, 0.7606], ["O", 0.3467, 0.1771, 0.6571], ["O", 0.6638, 0.2343, 0.8571], ["Hf", 0.3163, 0.3795, 0.7513], ["O", 0.2, 0.4468, 0.7759], ["Hf", 0.8312, 0.7871, 0.7499], ["Hf", 0.1629, 0.5049, 0.9382], ["O", 0.1687, 0.8862, 0.864], ["O", 0.1834, 0.8348, 0.963], ["O", 0.4791, 0.9959, 0.8083], ["O", 0.8934, 0.704, 0.9613], ["O", 0.9073, 0.5133, 0.862], ["Hf", 0.6687, 0.168, 0.6773], ["Ga", 0.5365, 0.0852, 0.7384], ["Ga", 0.657, 0.4224, 0.7438], ["O", 0.1826, 0.0176, 0.7048], ["O", 0.7808, 0.5949, 0.8273], ["O", 0.9537, 0.125, 0.7009], ["O", 0.7419, 0.8706, 0.9066], ["O", 0.3796, 0.7382, 0.7807], ["O", 0.5834, 0.3541, 0.8115], ["Hf", 0.3049, 0.502, 0.6845], ["O", 0.6738, 0.747, 0.783], ["O", 0.6531, 0.4584, 0.7046], ["Hf", 0.0174, 0.3274, 0.7978], ["O", 0.0221, 0.8444, 0.769], ["Hf", 0.9659, 0.7262, 0.8567], ["Hf", 0.3705, 0.6002, 0.8564], ["Hf", 0.5592, 0.6627, 0.9227], ["O", 0.3395, 0.5085, 0.9063], ["O", 0.2253, 0.0016, 0.8029], ["O", 0.0533, 0.2978, 0.9124], ["O", 0.1688, 0.4226, 0.8585]]}, "structure_after_r2scan": {"lattice_angstrom": [[9.567, 5.524, 0.0], [-9.567, 5.524, 0.0], [0.0, 0.0, 45.518]], "sites_fractional": [["Ga", 0.9986, 0.5002, 0.6163], ["Ga", 0.1648, 0.8315, 0.6143], ["Ga", 0.9971, 0.9938, 0.6172], ["Ga", 0.1658, 0.3341, 0.6175], ["Ga", 0.3338, 0.6645, 0.6183], ["Ga", 0.3348, 0.1689, 0.6169], ["Ga", 0.4955, 0.4981, 0.619], ["Ga", 0.6673, 0.8389, 0.6191], ["Ga", 0.5002, 0.9979, 0.6137], ["Ga", 0.6637, 0.3321, 0.614], ["Ga", 0.8305, 0.6621, 0.6168], ["Ga", 0.8384, 0.1691, 0.6148], ["N", 0.1676, 0.6658, 0.6027], ["N", 0.3325, 0.0008, 0.6019], ["N", 0.1641, 0.1636, 0.6041], ["N", 0.3328, 0.4981, 0.6025], ["N", 0.4993, 0.8306, 0.6025], ["N", 0.4984, 0.3349, 0.6021], ["N", 0.6645, 0.6672, 0.605], ["N", 0.8361, 0.0009, 0.6023], ["N", 0.6685, 0.1667, 0.6016], ["N", 0.8313, 0.4988, 0.6016], ["N", 0.9959, 0.8289, 0.602], ["N", 0.0023, 0.3362, 0.6016], ["Ga", 0.1674, 0.6661, 0.5597], ["Ga", 0.3332, 0.0007, 0.5591], ["Ga", 0.166, 0.1664, 0.5603], ["Ga", 0.3334, 0.4998, 0.5601], ["Ga", 0.4998, 0.8319, 0.5598], ["Ga", 0.4993, 0.3342, 0.5594], ["Ga", 0.6657, 0.6666, 0.5608], ["Ga", 0.8336, 0.9996, 0.5596], ["Ga", 0.6673, 0.1669, 0.5589], ["Ga", 0.8336, 0.5004, 0.5591], ["Ga", 0.9989, 0.8328, 0.5593], ["Ga", 0.001, 0.3341, 0.5593], ["N", 0.0, 0.5, 0.5453], ["N", 0.1667, 0.8333, 0.5453], ["N", 0.0, 0.0, 0.5453], ["N", 0.1667, 0.3333, 0.5453], ["N", 0.3333, 0.6667, 0.5453], ["N", 0.3333, 0.1667, 0.5453], ["N", 0.5, 0.5, 0.5453], ["N", 0.6667, 0.8333, 0.5453], ["N", 0.5, 0.0, 0.5453], ["N", 0.6667, 0.3333, 0.5453], ["N", 0.8333, 0.6667, 0.5453], ["N", 0.8333, 0.1667, 0.5453], ["Ga", 0.0, 0.5, 0.5023], ["Ga", 0.1667, 0.8333, 0.5023], ["Ga", 0.0, 0.0, 0.5023], ["Ga", 0.1667, 0.3333, 0.5023], ["Ga", 0.3333, 0.6667, 0.5023], ["Ga", 0.3333, 0.1667, 0.5023], ["Ga", 0.5, 0.5, 0.5023], ["Ga", 0.6667, 0.8333, 0.5023], ["Ga", 0.5, 0.0, 0.5023], ["Ga", 0.6667, 0.3333, 0.5023], ["Ga", 0.8333, 0.6667, 0.5023], ["Ga", 0.8333, 0.1667, 0.5023], ["N", 0.1667, 0.6667, 0.4882], ["N", 0.3333, 1.0, 0.4882], ["N", 0.1667, 0.1667, 0.4882], ["N", 0.3333, 0.5, 0.4882], ["N", 0.5, 0.8333, 0.4882], ["N", 0.5, 0.3333, 0.4882], ["N", 0.6667, 0.6667, 0.4882], ["N", 0.8333, 1.0, 0.4882], ["N", 0.6667, 0.1667, 0.4882], ["N", 0.8333, 0.5, 0.4882], ["N", 0.0, 0.8333, 0.4882], ["N", 1.0, 0.3333, 0.4882], ["Ga", 0.1667, 0.6667, 0.4452], ["Ga", 0.3333, 1.0, 0.4452], ["Ga", 0.1667, 0.1667, 0.4452], ["Ga", 0.3333, 0.5, 0.4452], ["Ga", 0.5, 0.8333, 0.4452], ["Ga", 0.5, 0.3333, 0.4452], ["Ga", 0.6667, 0.6667, 0.4452], ["Ga", 0.8333, 1.0, 0.4452], ["Ga", 0.6667, 0.1667, 0.4452], ["Ga", 0.8333, 0.5, 0.4452], ["Ga", 0.0, 0.8333, 0.4452], ["Ga", 1.0, 0.3333, 0.4452], ["N", 0.0, 0.5, 0.4312], ["N", 0.1667, 0.8333, 0.4312], ["N", 0.0, 0.0, 0.4312], ["N", 0.1667, 0.3333, 0.4312], ["N", 0.3333, 0.6667, 0.4312], ["N", 0.3333, 0.1667, 0.4312], ["N", 0.5, 0.5, 0.4312], ["N", 0.6667, 0.8333, 0.4312], ["N", 0.5, 0.0, 0.4312], ["N", 0.6667, 0.3333, 0.4312], ["N", 0.8333, 0.6667, 0.4312], ["N", 0.8333, 0.1667, 0.4312], ["Ga", 0.0, 0.5, 0.3882], ["Ga", 0.1667, 0.8333, 0.3882], ["Ga", 0.0, 0.0, 0.3882], ["Ga", 0.1667, 0.3333, 0.3882], ["Ga", 0.3333, 0.6667, 0.3882], ["Ga", 0.3333, 0.1667, 0.3882], ["Ga", 0.5, 0.5, 0.3882], ["Ga", 0.6667, 0.8333, 0.3882], ["Ga", 0.5, 0.0, 0.3882], ["Ga", 0.6667, 0.3333, 0.3882], ["Ga", 0.8333, 0.6667, 0.3882], ["Ga", 0.8333, 0.1667, 0.3882], ["N", 0.1667, 0.6667, 0.3741], ["N", 0.3333, 1.0, 0.3741], ["N", 0.1667, 0.1667, 0.3741], ["N", 0.3333, 0.5, 0.3741], ["N", 0.5, 0.8333, 0.3741], ["N", 0.5, 0.3333, 0.3741], ["N", 0.6667, 0.6667, 0.3741], ["N", 0.8333, 1.0, 0.3741], ["N", 0.6667, 0.1667, 0.3741], ["N", 0.8333, 0.5, 0.3741], ["N", 0.0, 0.8333, 0.3741], ["N", 1.0, 0.3333, 0.3741], ["H", 0.3333, 1.0, 0.3517], ["H", 0.1667, 0.1667, 0.3517], ["H", 0.3333, 0.5, 0.3517], ["H", 0.5, 0.8333, 0.3517], ["H", 0.6667, 0.6667, 0.3517], ["H", 0.6667, 0.1667, 0.3517], ["H", 0.8333, 0.5, 0.3517], ["H", 0.0, 0.8333, 0.3517], ["H", 1.0, 0.3333, 0.3517], ["Ga", 0.9983, 0.499, 0.999], ["Ga", 0.1698, 0.8324, 0.0031], ["Ga", 0.0022, 0.0017, 0.0], ["Ga", 0.1666, 0.3334, 0.0023], ["Ga", 0.3313, 0.6687, 0.9999], ["Ga", 0.3379, 0.1711, 0.9987], ["Ga", 0.4985, 0.5009, 0.9987], ["Ga", 0.6631, 0.8283, 0.9977], ["Ga", 0.5027, 0.0005, 0.0015], ["Ga", 0.6669, 0.3398, 0.0], ["Ga", 0.8389, 0.6702, 0.0008], ["Ga", 0.831, 0.1626, 0.9982], ["N", 0.1643, 0.663, 0.015], ["N", 0.3369, 0.0032, 0.0143], ["N", 0.1679, 0.1664, 0.014], ["N", 0.3334, 0.5028, 0.0137], ["N", 0.4999, 0.8311, 0.0143], ["N", 0.5008, 0.3377, 0.0146], ["N", 0.6684, 0.6659, 0.0129], ["N", 0.8318, 0.9965, 0.0127], ["N", 0.6698, 0.1711, 0.0128], ["N", 0.836, 0.5025, 0.0143], ["N", 0.004, 0.8386, 0.0147], ["N", 0.9951, 0.3299, 0.0138], ["Ga", 0.1662, 0.6653, 0.0574], ["Ga", 0.3344, 0.0015, 0.0571], ["Ga", 0.1672, 0.1662, 0.057], ["Ga", 0.3341, 0.501, 0.0569], ["Ga", 0.5001, 0.8325, 0.0569], ["Ga", 0.5, 0.3342, 0.0569], ["Ga", 0.6665, 0.6664, 0.0563], ["Ga", 0.8327, 0.9993, 0.0563], ["Ga", 0.6678, 0.168, 0.0565], ["Ga", 0.834, 0.5003, 0.057], ["Ga", 0.0002, 0.8343, 0.0575], ["Ga", 0.9985, 0.3329, 0.0567], ["N", 0.0, 0.5, 0.0711], ["N", 0.1667, 0.8333, 0.0711], ["N", 0.0, 0.0, 0.0711], ["N", 0.1667, 0.3333, 0.0711], ["N", 0.3333, 0.6667, 0.0711], ["N", 0.3333, 0.1667, 0.0711], ["N", 0.5, 0.5, 0.0711], ["N", 0.6667, 0.8333, 0.0711], ["N", 0.5, 0.0, 0.0711], ["N", 0.6667, 0.3333, 0.0711], ["N", 0.8333, 0.6667, 0.0711], ["N", 0.8333, 0.1667, 0.0711], ["Ga", 0.0, 0.5, 0.1141], ["Ga", 0.1667, 0.8333, 0.1141], ["Ga", 0.0, 0.0, 0.1141], ["Ga", 0.1667, 0.3333, 0.1141], ["Ga", 0.3333, 0.6667, 0.1141], ["Ga", 0.3333, 0.1667, 0.1141], ["Ga", 0.5, 0.5, 0.1141], ["Ga", 0.6667, 0.8333, 0.1141], ["Ga", 0.5, 0.0, 0.1141], ["Ga", 0.6667, 0.3333, 0.1141], ["Ga", 0.8333, 0.6667, 0.1141], ["Ga", 0.8333, 0.1667, 0.1141], ["N", 0.1667, 0.6667, 0.1282], ["N", 0.3333, 1.0, 0.1282], ["N", 0.1667, 0.1667, 0.1282], ["N", 0.3333, 0.5, 0.1282], ["N", 0.5, 0.8333, 0.1282], ["N", 0.5, 0.3333, 0.1282], ["N", 0.6667, 0.6667, 0.1282], ["N", 0.8333, 1.0, 0.1282], ["N", 0.6667, 0.1667, 0.1282], ["N", 0.8333, 0.5, 0.1282], ["N", 0.0, 0.8333, 0.1282], ["N", 1.0, 0.3333, 0.1282], ["Ga", 0.1667, 0.6667, 0.1712], ["Ga", 0.3333, 1.0, 0.1712], ["Ga", 0.1667, 0.1667, 0.1712], ["Ga", 0.3333, 0.5, 0.1712], ["Ga", 0.5, 0.8333, 0.1712], ["Ga", 0.5, 0.3333, 0.1712], ["Ga", 0.6667, 0.6667, 0.1712], ["Ga", 0.8333, 1.0, 0.1712], ["Ga", 0.6667, 0.1667, 0.1712], ["Ga", 0.8333, 0.5, 0.1712], ["Ga", 0.0, 0.8333, 0.1712], ["Ga", 1.0, 0.3333, 0.1712], ["N", 0.0, 0.5, 0.1852], ["N", 0.1667, 0.8333, 0.1852], ["N", 0.0, 0.0, 0.1852], ["N", 0.1667, 0.3333, 0.1852], ["N", 0.3333, 0.6667, 0.1852], ["N", 0.3333, 0.1667, 0.1852], ["N", 0.5, 0.5, 0.1852], ["N", 0.6667, 0.8333, 0.1852], ["N", 0.5, 0.0, 0.1852], ["N", 0.6667, 0.3333, 0.1852], ["N", 0.8333, 0.6667, 0.1852], ["N", 0.8333, 0.1667, 0.1852], ["Ga", 0.0, 0.5, 0.2282], ["Ga", 0.1667, 0.8333, 0.2282], ["Ga", 0.0, 0.0, 0.2282], ["Ga", 0.1667, 0.3333, 0.2282], ["Ga", 0.3333, 0.6667, 0.2282], ["Ga", 0.3333, 0.1667, 0.2282], ["Ga", 0.5, 0.5, 0.2282], ["Ga", 0.6667, 0.8333, 0.2282], ["Ga", 0.5, 0.0, 0.2282], ["Ga", 0.6667, 0.3333, 0.2282], ["Ga", 0.8333, 0.6667, 0.2282], ["Ga", 0.8333, 0.1667, 0.2282], ["N", 0.1667, 0.6667, 0.2423], ["N", 0.3333, 1.0, 0.2423], ["N", 0.1667, 0.1667, 0.2423], ["N", 0.3333, 0.5, 0.2423], ["N", 0.5, 0.8333, 0.2423], ["N", 0.5, 0.3333, 0.2423], ["N", 0.6667, 0.6667, 0.2423], ["N", 0.8333, 1.0, 0.2423], ["N", 0.6667, 0.1667, 0.2423], ["N", 0.8333, 0.5, 0.2423], ["N", 0.0, 0.8333, 0.2423], ["N", 1.0, 0.3333, 0.2423], ["H", 0.3333, 1.0, 0.2647], ["H", 0.1667, 0.1667, 0.2647], ["H", 0.3333, 0.5, 0.2647], ["H", 0.5, 0.8333, 0.2647], ["H", 0.6667, 0.6667, 0.2647], ["H", 0.6667, 0.1667, 0.2647], ["H", 0.8333, 0.5, 0.2647], ["H", 0.0, 0.8333, 0.2647], ["H", 1.0, 0.3333, 0.2647], ["O", 0.8476, 0.6489, 0.6581], ["O", 0.8077, 0.5761, 0.7642], ["O", 0.7925, 0.1193, 0.8916], ["O", 0.505, 0.1542, 0.7021], ["O", 0.8293, 0.1239, 0.9565], ["O", 0.8894, 0.8308, 0.8565], ["Ga", 0.8312, 0.9571, 0.6802], ["O", 0.788, 0.3484, 0.9115], ["O", 0.5662, 0.6612, 0.8769], ["O", 0.0191, 0.0118, 0.9562], ["Ga", 0.2068, 0.33, 0.886], ["O", 0.6632, 0.543, 0.9184], ["Hf", 0.784, 0.3982, 0.8272], ["O", 0.5162, 0.983, 0.9615], ["O", 0.9396, 0.4533, 0.7985], ["Ga", 0.7341, 0.0969, 0.8523], ["Ga", 0.996, 0.3546, 0.6786], ["O", 0.5038, 0.0179, 0.6541], ["Ga", 0.0064, 0.1665, 0.9433], ["Hf", 0.1865, 0.8566, 0.7366], ["Hf", 0.9327, 0.3518, 0.8831], ["O", 0.1309, 0.4361, 0.7066], ["O", 0.488, 0.5834, 0.8209], ["O", 0.0677, 0.1644, 0.812], ["O", 0.3978, 0.0977, 0.8443], ["O", 0.8288, 0.3437, 0.699], ["O", 0.153, 0.3428, 0.6576], ["O", 0.683, 0.0658, 0.7133], ["O", 0.1461, 0.1796, 0.7467], ["Hf", 0.8406, 0.0725, 0.7417], ["O", 0.9953, 0.4942, 0.9581], ["O", 0.2421, 0.9476, 0.9165], ["O", 0.787, 0.8666, 0.7168], ["O", 0.9197, 0.2294, 0.7687], ["O", 0.6137, 0.242, 0.7608], ["O", 0.3756, 0.0069, 0.7558], ["Hf", 0.6708, 0.98, 0.9262], ["Ga", 0.9945, 0.6343, 0.7831], ["Ga", 0.6144, 0.2196, 0.8961], ["O", 0.9748, 0.4897, 0.6563], ["O", 0.3587, 0.1919, 0.9595], ["O", 0.8969, 0.2655, 0.8391], ["Ga", 0.2631, 0.6036, 0.7545], ["O", 0.5259, 0.0356, 0.9074], ["Hf", 0.2893, 0.8758, 0.8288], ["O", 0.303, 0.6689, 0.9586], ["O", 0.3378, 0.6475, 0.6577], ["O", 0.8466, 0.1886, 0.6556], ["Hf", 0.5644, 0.8513, 0.796], ["Hf", 0.6286, 0.5556, 0.7995], ["O", 0.3711, 0.5618, 0.7296], ["Ga", 0.1471, 0.1524, 0.7063], ["Hf", 0.4477, 0.15, 0.7954], ["Hf", 0.362, 0.8712, 0.9351], ["O", 0.4672, 0.4691, 0.6595], ["O", 0.9783, 0.7603, 0.7142], ["Ga", 0.9983, 0.8069, 0.6752], ["O", 0.6498, 0.9852, 0.7639], ["Ga", 0.7321, 0.825, 0.8674], ["O", 0.0881, 0.5276, 0.9015], ["O", 0.4736, 0.2583, 0.9035], ["Ga", 0.8113, 0.4802, 0.6771], ["Hf", 0.8268, 0.5315, 0.9318], ["O", 0.0864, 0.7183, 0.819], ["Ga", 0.4985, 0.3474, 0.9415], ["Hf", 0.3058, 0.0819, 0.8816], ["Hf", 0.1175, 0.064, 0.7845], ["Hf", 0.0528, 0.8586, 0.9369], ["Hf", 0.3368, 0.9932, 0.6783], ["O", 0.4751, 0.7944, 0.9161], ["O", 0.9621, 0.7089, 0.9063], ["O", 0.1624, 0.852, 0.6548], ["O", 0.142, 0.3273, 0.962], ["O", 0.6699, 0.3846, 0.9607], ["O", 0.9132, 0.9726, 0.7666], ["O", 0.1312, 0.6617, 0.7545], ["O", 0.6802, 0.887, 0.6575], ["O", 0.6436, 0.8086, 0.9577], ["O", 0.3304, 0.3182, 0.7064], ["Ga", 0.4892, 0.3317, 0.6805], ["O", 0.4788, 0.4987, 0.9578], ["O", 0.3281, 0.2358, 0.7838], ["O", 0.3644, 0.7514, 0.8445], ["O", 0.6549, 0.3315, 0.6553], ["O", 0.6842, 0.9229, 0.8392], ["O", 0.3035, 0.8439, 0.7066], ["O", 0.9725, 0.9493, 0.6584], ["O", 0.1872, 0.1612, 0.8844], ["O", 0.5351, 0.4585, 0.7603], ["O", 0.3522, 0.173, 0.6576], ["O", 0.6746, 0.2297, 0.8576], ["Hf", 0.3267, 0.3724, 0.7519], ["O", 0.2129, 0.4386, 0.7773], ["Hf", 0.844, 0.7816, 0.7485], ["Hf", 0.1639, 0.4949, 0.9368], ["O", 0.176, 0.876, 0.8639], ["O", 0.1814, 0.8287, 0.9627], ["O", 0.4954, 0.9903, 0.8091], ["O", 0.8913, 0.697, 0.9613], ["O", 0.9026, 0.5008, 0.8627], ["Hf", 0.676, 0.1651, 0.6778], ["Ga", 0.5518, 0.0754, 0.7392], ["Ga", 0.6662, 0.4129, 0.7434], ["O", 0.1916, 0.0117, 0.7061], ["O", 0.7998, 0.5923, 0.825], ["O", 0.9651, 0.124, 0.7016], ["O", 0.7415, 0.8611, 0.9077], ["O", 0.3848, 0.7337, 0.7803], ["O", 0.595, 0.3502, 0.8111], ["Hf", 0.3118, 0.5012, 0.6848], ["O", 0.6858, 0.7416, 0.7804], ["O", 0.6566, 0.4528, 0.7045], ["Hf", 0.0367, 0.3204, 0.8019], ["O", 0.0328, 0.8344, 0.7689], ["Hf", 0.9738, 0.7148, 0.8567], ["Hf", 0.3842, 0.5956, 0.8551], ["Hf", 0.557, 0.6553, 0.9235], ["O", 0.3339, 0.4993, 0.9058], ["O", 0.2391, 0.99, 0.8016], ["O", 0.05, 0.2845, 0.9106], ["O", 0.1908, 0.4182, 0.853]]}, "definitions": "The barrier for holes is the channel's valence edge less the insulator's, and that for electrons is the insulator's conduction edge less the channel's. By our own rule, the glass's valence edge passes over one filled level for every 20 anions, which in oxides usually puts it 0.2 to 0.7 eV under the highest, and with nitrogen can put it further. Its conduction edge passes over up to as many empty levels that are spread over fewer than ten atoms.", "notes_on_the_results": {"known_limit": "Against 12 measured cases on GaN and SiC, ten of this method's conduction edges were within about 0.8 eV, as often high as low. MgO's was about 3 eV too low, and that of an oxide of Al and Ti 1.5 eV too high. So a change in the barrier for electrons between insulators was no better than predicting none. "}, "run_times": ["r²SCAN and HSE06 on the channel's crystal (4 atoms): 11 s on 16 vCPUs (Intel Xeon).", "melt, quench and vibrations of the glass with PET-MAD, 6 runs (112 atoms): 1,640 to 2,486 s each on 4 vCPUs (AMD EPYC).", "r²SCAN relaxation of the glass in the DFT code, 6 runs (112 atoms): 163 to 326 s each on 16 vCPUs (AMD EPYC, Intel Xeon).", "levels of the glass in the DFT code, once with HSE06 and twice with dielectric-dependent PBE0, 6 runs (112 atoms): 487 to 642 s each on 16 vCPUs (AMD EPYC).", "melt and quench of the insulator on the channel with PET-MAD, 10 runs (289 atoms): 769 to 1,496 s each on 16 vCPUs (AMD EPYC, Intel Xeon).", "r²SCAN relaxation of the stack in the DFT code, 10 runs (379 atoms): 390 to 1,091 s each on 16 vCPUs (AMD EPYC)."]}